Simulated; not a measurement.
{"formula": "Gd3BiO3", "space_group": "C2/m", "property": "altermagnetism and spin splitting", "method": {"name": "r²SCAN", "program": "dft", "known_error": "Its classing of a given order agreed with a second analysis for all 137 antiferromagnets in our tests, so it is as sure as the calculated order and structure."}, "notes": ["The values leave out spin–orbit coupling.", "The remaining notes are on the crystal's structure and ground state.", "The ground state's band edges weren't searched for again with spin–orbit coupling, so its gap with that may be too wide. The ground state's two gaps alone don't show whether spin–orbit coupling has inverted the bands.", "r²SCAN can choose the wrong magnetic order, or give one to a crystal that really has none."], "structure": {"cell": {"a": 13.318, "b": 3.953, "c": 11.896, "beta": 118.63}, "sites": [["Gd", "4i", 0.1212, 0, 0.4404], ["Gd", "4i", 0.1292, 0, 0.9025], ["Gd", "4i", 0.347, 0, 0.7952], ["Bi", "4i", 0.3799, 0, 0.3195], ["O", "4i", 0.0626, 0, 0.1958], ["O", "4i", 0.3104, 0, 0.5912], ["O", "4i", 0.339, 0, 0.9873]], "relaxed_in": "r²SCAN", "starting_structure": "a calculated one from the Materials Project"}, "values": {"is_altermagnet": false, "largest_spin_moment_within_a_sphere_μB": 6.86}, "ground_state": {"method": "r²SCAN", "program": "dft", "energy_above_hull_meV_per_atom": 8, "magnetic_order": "antiferromagnetic"}, "notes_on_the_results": {"notes": ["In the calculated order, spins are opposed in half of the Gd2–Gd2 pairs at 3.53 Å and in half of the Gd1–Gd1 pairs at 3.61 Å. An element's sites are numbered as they come in the structure. The real crystal's pattern can be another.", "It isn't an altermagnet, since a translation takes one spin's atoms to the other's, which makes the two spins' bands the same at every k-point. None of the orders that were searched is one.", "The remaining notes are on the crystal's structure and ground state.", "At its size, the gap in r²SCAN is typically 20 to 40% too narrow, by our tests, and can be under half the real one."]}}